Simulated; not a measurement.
{"formula": "Cu2MnSiSe4", "space_group": "Pmn2_1", "property": "surface energy and band edges", "of": {"face": "(1 2 0)", "termination": "CuSe, with MnSe at 0.32 Å and Se at 1.43 Å beneath it as cut"}, "method": {"name": "r²SCAN on a slab", "program": "dft", "known_error": "Magnets with a gap are untested, and on ten faces of other crystals ionisation energies were on average 0.8 eV too low in r²SCAN and 0.4 eV off in HSE06, and up to 1.7 and 1.1 too low."}, "notes": ["The slab was started in the crystal's magnetic order, and no other was tried at the face.", "The moments are sizes, for each element's outermost atoms, however deep those lie. Each is within a sphere whose radius is about 0.4 of its atom's shortest bond, so a change in that bond at the face changes the value by that alone.", "The cut isn't flat, but goes round some atoms.", "The cut breaks 7.2 Cu–Se (2.41 to 2.44 Å) and 1.8 Mn–Se (2.57 Å) bonds per nm², for the two new faces together.", "The slab's atoms weren't shaken in DFT, so any distortion that orders the orbitals at the face may have been missed. In our tests with a U on six faces whose ions have a choice of orbitals, shaking lowered two surface energies, by 12 and 23%.", "The slab is bare and stoichiometric. A learned potential (PET-OMat) chose its cut and starting positions, from which r²SCAN relaxed it, with its middle held. A reconstruction may have been missed.", "The remaining notes are on the crystal's structure and ground state.", "r²SCAN can choose the wrong magnetic order, or give one to a crystal that really has none."], "caution": "Some of these results are doubtful; see the notes after them.", "structure": {"cell": {"a": 7.906, "b": 6.755, "c": 6.498}, "sites": [["Cu", "4b", 0.2521, 0.1765, 0], ["Mn", "2a", 0, 0.6544, 0.0099], ["Si", "2a", 0, 0.3257, 0.5094], ["Se", "2a", 0, 0.3085, 0.1552], ["Se", "2a", 0, 0.6488, 0.6181], ["Se", "4b", 0.2343, 0.161, 0.6314]], "relaxed_in": "r²SCAN", "starting_structure": "a calculated one from the Materials Project", "slab": {"atoms": 192, "thickness_A": 18.6, "surface_cell": {"a": 13.0, "b": 17.19, "gamma": 90.0}}}, "values": {"surface_energy_J_per_m2": 0.25, "ionisation_energy_eV": 5.05, "electron_affinity_eV": 3.76, "gap_at_face_eV": 1.29, "tensile_surface_stress_averaged_over_directions_N_per_m": 0.0, "outer_atoms_move_out_from_slab_middle_A": {"Cu": -0.67, "Se": -0.03}, "moment_within_spheres_of_topmost_atoms_μB": {"Mn": 4.25}, "their_moment_within_spheres_in_the_crystal_μB": {"Mn": 4.27}}, "ground_state": {"method": "r²SCAN", "program": "dft", "energy_above_hull_meV_per_atom": 3, "magnetic_order": "antiferromagnetic"}, "notes_on_the_results": {"notes": ["Relaxing moves Mn atoms by up to 1.3 Å, so the values are of a face that has rearranged, and may no longer end as it was cut.", "HSE06 wasn't run on this slab, and so gives no band edges, but it gives the crystal a gap of 2.10 eV.", "The remaining notes are on the crystal's structure and ground state.", "Without a U, the gap in r²SCAN of a compound with moments on an open d shell can be several times too narrow."]}, "run_times": {"this_property": ["The learned potential PET-OMat, first guess at the structure, which DFT may not use (32 atoms): 13 s on 4 vCPUs (AMD EPYC).", "The learned potential PET-OMat, screening and relaxations of candidate slabs, 5 runs: from 16 s (at most 96 atoms) to 7.5 min (at most 132 atoms, 5 faces) on 16 vCPUs (AMD EPYC), summing to 20 min.", "r²SCAN relaxation in a fixed cell, 6 runs (spin-polarised, cell with vacuum): from 67 s (64 atoms, 4 k-points, 4 steps) to 8.8 min (192 atoms, 2 k-points, 5 steps) on 16 vCPUs (AMD EPYC), summing to 26 min.", "r²SCAN single point, 11 runs (spin-polarised): from 20 s (32 atoms, 16 k-points) to 11 min (192 atoms, 4 k-points, cell with vacuum) on 16 vCPUs (AMD EPYC), summing to 22 min.", "r²SCAN single point with band energies, 3 runs (spin-polarised): from 22 s (32 atoms, 12 k-points, bands at 1 k-point) to 7.9 min (96 atoms, 4 k-points, bands at 14 k-points, cell with vacuum) on 16 vCPUs (AMD EPYC), summing to 15 min.", "r²SCAN single point with band energies (192 atoms, 4 k-points, bands at 14 k-points, spin-polarised, cell with vacuum): 25 min on 32 vCPUs (Intel Xeon).", "HSE06 single point with band energies (32 atoms, 12 k-points, bands at 1 k-point, spin-polarised): 2.0 min on 32 vCPUs (AMD EPYC).", "HSE06 single point, 2 runs (64 atoms, spin-polarised, cell with vacuum): 2.0 min (1 k-point) and 10 min (4 k-points) on 16 vCPUs (AMD EPYC).", "Together these used 39 vCPU-hours.", "These runs were for 3 cuts of its faces together."]}}